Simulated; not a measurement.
{"film": "amorphous In–Ga–Zn oxide (In:Ga:Zn = 1:4:1)", "defect": "one added H", "method": "Plane-wave PAW DFT in VASP 6.6.1, with the potentials In_d, Ga_d_GW, Zn, O and H, at 450 eV, in a periodic amorphous cell of about 72 metal atoms, made self-consistent at the one k-point (¼, ¼, ¼). Each run begins with a rough one in PBEsol, which in a charged cell gives a BRMIX warning, as it starts from neutral atoms. Every run is a single point at a structure that r²SCAN relaxed in our DFT code, in a cell that a learned potential had quenched. A defect's structure is a minimum from a search about one site. It needn't be the lowest there, nor its charge the stable one. The cell has one defect for about 100 O, and a uniform background cancels any charge. Its O are matched to the perfect film's by the least movement, which also names any vacant site, and a distance from the defect is from the nearest of that site and its H. r²SCAN and LAK are meta-GGAs, and HSE06 is a screened hybrid. A quadrupole coupling, as NMR sees it, is C_Q = eQV_zz/h, where V_zz is the largest principal value in size of the electric field gradient at the nucleus, with the atoms at rest and no spin. η is that tensor's asymmetry, from 0 to 1, and near 1 the sign of C_Q means little. Q is 2.85783 for ²H, −25.58 for ¹⁷O, 772 for ¹¹⁵In, 107 for ⁷¹Ga and 122 for ⁶⁷Zn, in mb (Pyykkö, Mol. Phys. 116, 1328, 2018), the last good to 8%. The cores are frozen, so their polarisation is left out. The atoms described are any H, any hydroxyl's O, the nearest metal to any H on metal and, where electrons are trapped, the nearby metal or pair of metals whose spheres gain most s electrons in r²SCAN. Beside an H, those must also match the metals that hold the electrons in our DFT code. If that leaves no O or no metal, the most changed one is added, which is that within 4 Å whose 1s level the defect moves most, up or down. In, Ga and Zn count as bonded to O within 2.65, 2.35 and 2.5 Å, and to H within 2.45, 2.2 and 2.25, and H to O within 1.3.", "film's_making": "The film is modelled by 8 cubic, periodic and stoichiometric cells of 174 atoms, with no surface and no hydrogen of their own. A learned potential cooled each from a melt, at 10 K/ps from 1,900 to 700 K, at no pressure. r²SCAN relaxed the cells to zero pressure, though a cube keeps a shear stress of about 1 GPa, and aged them: it put a vacancy (neutral, and +2) or a proton at each O, or a hydride beside each metal atom, relaxed, undid that and relaxed again, and kept any form that was over 0.04 eV lower with no O–O or metal–metal bond. A wider search can still find lower ones. A sputtered or ALD film isn't made so, and its structure may differ.", "known_errors": "Against PySCF's r²SCAN with all electrons in 11 small molecules, the gradients at In, Ga and Zn were on average 10 to 12% too small with the usual potentials, and 2 to 4% with semicore ones, which free the next s and p shells. With either they were about 4% too small at O, and 3% too large at H. In four cells of amorphous InGaZnO₄, semicore potentials raised In's by 10%, Ga's by 9% and Zn's by 4%. No value here is corrected for that. In five defects' cells with the usual potentials, a cutoff of 600 eV or four k-points moved an element's in r²SCAN by under 1% on average. No larger cell was tried, and no second code has repeated a film.", "lab_check": "Against seven measured couplings of Zn, Ga and O in crystalline oxides and hydroxides, r²SCAN's median miss was 20%, which misses our bar of 15%, LAK's 20% and HSE06's 18%. r²SCAN's were 20 to 26% too small at three Ga, 43% at the one Zn, and up to 17% too large at three O. With semicore potentials, which we tried afterwards, its median miss was 18%. We found none at In or H, or in a film.", "series": "Quadrupole couplings: added H atoms in amorphous In–Ga–Zn oxide (In:Ga:Zn = 1:4:1)", "cell": {"name": "cell 6, site 131", "atoms_with_no_defect": "In12 Ga48 Zn12 O102", "side_Å": 13.08, "film's_density_g/cm³": 5.53}, "charge": "−1", "hydrogen_is": "H on metal", "atoms_within_4_Å_of_the_defect_or_described_below,_by_their_numbers_in_this_cell,_xyz_in_Å": "H 174: 0.00 0.00 0.00; Ga 53: -1.58 0.14 0.78; In 1: 1.51 -1.05 -0.32; Ga 52: -0.11 1.30 -1.72; O 131: -1.85 0.97 -1.03; O 97: -0.54 -0.05 2.40; O 113: 1.32 0.18 -2.20; O 80: 0.48 2.56 -0.45; O 92: -2.22 -1.59 0.13; O 75: 2.66 0.51 0.59; O 107: 0.92 -2.42 1.16; O 142: 0.27 -2.48 -1.62; O 84: -1.61 2.28 1.56; Ga 18: 2.18 2.32 0.49; Ga 41: -1.41 -2.80 -1.00; In 5: 0.27 -1.91 3.03; Ga 51: -0.83 3.51 0.43; O 102: -3.35 0.23 1.42; O 135: 1.24 2.76 2.11; In 11: -0.19 1.80 3.28; O 164: 2.90 -2.62 -0.76", "about_this_form": ["This form came from a search for H on metal, which usually isn't the lowest at this charge: in r²SCAN a hydroxyl beside a metal–metal bond is often lower.", "The film doesn't go back once this defect is undone, so its changes include a lasting rearrangement."], "nuclei": [{"nucleus": "²H of atom 174", "is": "an H on metal", "neighbours_(and_how_many_O_each_metal_has)": "Ga at 1.77 Å (5 O), In at 1.87 Å (5 O), Ga at 2.16 Å (4 O); nearest O at 2.33 and 2.46 Å", "C_Q_MHz": {"r²SCAN": 0.065, "LAK": 0.067, "HSE06": 0.067}, "η": {"r²SCAN": 0.41, "LAK": 0.41, "HSE06": 0.41}}, {"nucleus": "¹⁷O of atom 102", "is": "the most changed O within 4 Å", "neighbours_(and_how_many_O_each_metal_has)": "Ga at 1.89 Å (5 O), Ga at 1.97 Å (5 O), Zn at 2.03 Å (4 O), In at 2.29 Å (5 O)", "from_the_defect_Å": 3.65, "in_the_perfect_film": "Ga at 1.81 Å (4 O), Ga at 1.86 Å (4 O), Zn at 2.04 Å (4 O)", "moved_from_there_Å": 0.62, "in_the_perfect_film_in_r²SCAN": {"C_Q_MHz": 4.88, "η": 0.47}, "C_Q_MHz": {"r²SCAN": 2.74, "LAK": 2.53, "HSE06": 2.91}, "η": {"r²SCAN": 0.49, "LAK": 0.52, "HSE06": 0.47}}, {"nucleus": "⁷¹Ga of atom 53", "is": "the nearest metal to an H on metal", "neighbours": "O at 1.89, 1.93, 1.95, 2.01 and 2.28 Å; H at 1.77 Å; nearest metal Ga at 2.97 Å", "from_the_defect_Å": 1.77, "in_the_perfect_film": "O at 1.81, 1.84, 1.85 and 1.90 Å; nearest metal Ga at 3.13 Å", "moved_from_there_Å": 0.7, "in_the_perfect_film_in_r²SCAN": {"C_Q_MHz": 15.2, "η": 0.07}, "C_Q_MHz": {"r²SCAN": 16.7, "LAK": 17.0, "HSE06": 17.0}, "η": {"r²SCAN": 0.45, "LAK": 0.45, "HSE06": 0.43}}], "other_atoms_within_4_Å": {"columns": "the atom (and its neighbours), its distance from the defect in Å, C_Q in MHz in the perfect film in r²SCAN, the same here in r²SCAN, LAK and HSE06, and η here in r²SCAN", "rows": ["In 1 (5 O and 1 H, was 6 O) 1.87 -133 -161 -158 -168 0.71", "Ga 52 (4 O and 1 H, was 4 O) 2.16 13.9 -11.0 -11.0 -11.4 0.70", "O 131 (Ga3) 2.33 6.00 5.57 5.24 5.75 0.61", "O 97 (In2Ga) 2.46 4.75 5.66 5.25 5.93 0.20", "O 113 (InGa2Zn, was InGaZn) 2.57 5.39 -2.95 -2.87 -3.02 0.30", "O 80 (Ga3) 2.64 5.43 6.02 5.67 6.18 0.34", "O 92 (Ga3, was Ga2Zn) 2.73 4.91 5.30 4.94 5.50 0.66", "O 75 (In2Ga) 2.77 5.51 5.47 4.95 5.77 0.05", "O 107 (In2Ga, was In2Ga2) 2.84 3.70 4.63 4.25 4.86 0.47", "O 142 (InGa2) 2.98 -5.27 -5.90 -5.61 -6.05 0.75", "O 84 (In2Ga2, was In2Ga) 3.20 5.34 2.69 2.47 2.86 0.33", "Ga 18 (5 O) 3.22 -14.5 -15.0 -15.0 -15.3 0.52", "Ga 41 (4 O) 3.29 -17.7 -13.5 -13.6 -14.2 0.20", "In 5 (5 O) 3.60 -144 -222 -220 -233 0.62", "Ga 51 (4 O) 3.63 16.2 14.4 14.4 14.6 0.40", "O 135 (InGa2) 3.69 4.22 3.95 3.63 4.17 0.49", "In 11 (5 O) 3.75 -284 280 278 296 0.65", "O 164 (InGa2) 3.98 5.03 5.35 5.00 5.53 0.59"]}, "run_times": ["r²SCAN ground state, with core levels and field gradients, in VASP, 2 runs (174 to 175 atoms): 579 to 790 s each on 16 vCPUs (AMD EPYC, Intel Xeon).", "LAK ground state, with core levels and field gradients, in VASP (175 atoms): 917 s on 16 vCPUs (AMD EPYC).", "HSE06 ground state, with core levels and field gradients, in VASP (175 atoms): 4,523 s on 16 vCPUs (AMD EPYC)."]}